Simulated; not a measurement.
{"formula": "Y2Ni4ZnGe3", "space_group": "P-4m2", "property": "relaxed structure and formation energy", "method": {"name": "r²SCAN", "program": "dft", "known_error": "On alloys and other crystals with few anions or none in our tests, it missed measured formation enthalpies by 0.05 eV per atom and volumes by 1.5% on average. Its competing phases and elements may have used any of our builds. Put on one zero, their energies agreed within 0.13 meV per atom in nine of ten, but about one magnetic run in fifty ended in another state."}, "notes": ["A learned potential took the relaxation's first steps, and DFT finished it. No distortion of lower symmetry was looked for, except any that an order of spins or orbitals brings, so the crystal may be unstable against one.", "The hull is built from a list of measured and predicted phases of these elements, in the same method. Most of those were relaxed by a learned potential and then loosely by DFT, which in a few left the potential's cell as it was.", "In our tests the cohesive energies of 22 transition metals missed by 0.4 eV per atom on average, and a compound carries its elements' errors in proportion.", "The states at the Fermi level are averaged over about 0.1 eV.", "A label such as Ni1 counts that element's sites, in the structure's order.", "Our list of phases has no other structure of this formula, so none was compared."], "structure": {"cell": {"a": 4.027, "c": 9.683}, "sites": [["Y", "2g", 0, 0.5, 0.2496], ["Ni", "1a", 0, 0, 0], ["Ni", "1b", 0.5, 0.5, 0], ["Ni", "2g", 0, 0.5, 0.6314], ["Zn", "1c", 0.5, 0.5, 0.5], ["Ge", "1d", 0, 0, 0.5], ["Ge", "2g", 0, 0.5, 0.8698]], "relaxed_in": "r²SCAN", "before_relaxation": {"source": "a calculated one from the Alexandria database", "space_group": "P-4m2", "cell": {"a": 4.06, "c": 9.786}, "sites": [["Y", "2g", 0, 0.5, 0.2493], ["Ni", "1a", 0, 0, 0], ["Ni", "1b", 0.5, 0.5, 0], ["Ni", "2g", 0, 0.5, 0.6329], ["Zn", "1c", 0.5, 0.5, 0.5], ["Ge", "1d", 0, 0, 0.5], ["Ge", "2g", 0, 0.5, 0.8702]]}}, "values": {"formation_energy_eV_per_atom": -0.663, "energy_above_hull_meV_per_atom": 0, "cohesive_energy_eV_per_atom": 4.66, "band_gap_eV": 0.0, "states_at_fermi_level_per_eV_per_atom": 0.56, "unenhanced_sommerfeld_coefficient_mJ_per_K2_per_mol_of_atoms": 1.33, "density_g_per_cm3": 7.36, "volume_Å3_per_atom": 15.7, "magnetic_order": "none", "dimensions_of_bonding": 3, "is_polar": false, "nearest_neighbours_Å": {"Ni–Ge": 2.31, "Ni–Zn": 2.38, "Y–Ni": 3.07}, "neighbours": {"Y": "8 Ni (4 at 3.07 and 4 at 3.15 Å), 6 Ge (4 at 3.07 and 2 at 3.15 Å) and 2 Zn at 3.15 Å [1 more Ge at 3.68 Å]", "Ni1 and Ni2": "4 Ge at 2.38 Å, 4 Ni at 2.85 Å and 4 Y at 3.15 Å", "Ni3": "3 Ge (1 at 2.31 and 2 at 2.38 Å), 2 Zn at 2.38 Å and 4 Y at 3.07 Å", "Zn": "4 Ni at 2.38 Å, 4 Ge at 2.85 Å and 4 Y at 3.15 Å [distorted cuboctahedron]", "Ge1": "4 Ni at 2.38 Å, 4 Zn at 2.85 Å and 4 Y at 3.15 Å [distorted cuboctahedron]", "Ge2": "5 Ni (1 at 2.31 and 4 at 2.38 Å) and 4 Y at 3.07 Å [1 more Y at 3.68 Å]"}, "shortest_distances_of_other_pairs_Å": {"Ge–Ge": 3.8}, "lowest_mixture_of_other_formulas": [{"formula": "YNi2Ge2", "space_group": "I4/mmm", "share_of_atoms": 0.5, "formation_energy_eV_per_atom": -0.717, "structure_is_from": "the Materials Project"}, {"formula": "YNiGe", "space_group": "Pnma", "share_of_atoms": 0.3, "formation_energy_eV_per_atom": -0.831, "structure_is_from": "the Materials Project"}, {"formula": "NiZn", "space_group": "P4/mmm", "share_of_atoms": 0.2, "formation_energy_eV_per_atom": -0.254, "structure_is_from": "the Materials Project"}], "energy_above_that_mixture_meV_per_atom": -4}, "notes_on_the_results": {"notes": ["The formation energy is relative to hcp Y (ferromagnetic in r²SCAN, unlike the real metal; the moments lower that metal by about 40 meV per Y atom), ferromagnetic fcc Ni, hcp Zn and diamond Ge.", "No lower state came from starting with parallel or opposed spins."]}, "run_times": {"relaxation_and_ground_state": ["The learned potential PET-OMat, first guess at the structure, which DFT may not use (10 atoms): 10 s on 4 vCPUs (AMD EPYC).", "r²SCAN single point, 10 runs: from 11 s (10 atoms, 196 k-points, light settings) to 61 s (20 atoms, 98 k-points, spin-polarised, light settings) on 4 vCPUs (AMD EPYC), summing to 4.2 min.", "r²SCAN single point, 2 runs (20 atoms, spin-polarised, light settings): 33 s (108 k-points) and 35 s (128 k-points) on 16 vCPUs (AMD EPYC).", "r²SCAN relaxation (10 atoms, 256 k-points, 4 steps): 14 s on 16 vCPUs (AMD EPYC).", "r²SCAN single point with band energies (10 atoms, 294 k-points, bands at 148 k-points): 14 s on 16 vCPUs (AMD EPYC).", "Together these used 43 vCPU-minutes."]}}